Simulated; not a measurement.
{"formula": "K2PuO4", "space_group": "I4/mmm", "property": "magnetic ground state among collinear orders", "method": {"name": "r²SCAN", "program": "dft", "known_error": "On compounds of Ce, Yb and the actinides in our tests, it told rightly whether a magnet has a net moment or is an antiferromagnet in 29 of 41, and gave moments to 30 of 43 that have no magnetic order."}, "notes": ["The moments are spins alone, and a site's is that within a sphere whose radius is about 0.4 of its atom's shortest bond.", "A label such as O2 counts that element's sites, in the structure's order.", "The values with spin–orbit coupling rest on a further run, with no atom moved and the spins started along c. All the others leave it out. A small change in an actinide's spin doesn't show that the coupling matters little.", "A partly filled 5f shell has several states in r²SCAN, and a calculation can end in one that is up to 0.1 eV per atom above the lowest, with another gap and another ranking of the magnetic orders.", "The moments on plutonium are the spins alone, without the orbital moment, which opposes the spin and is usually as large or larger. The real moments on plutonium, and their order, may be quite different, or they may vanish.", "r²SCAN puts the filled 5f levels of plutonium too high and the empty ones too low, so the real gap may be much wider than r²SCAN's, as it was by 1.5 to 2 eV in our tests of three dioxides.", "The ground state's two gaps alone don't show whether spin–orbit coupling has inverted the bands.", "With spin–orbit coupling a gap in r²SCAN is usually too narrow, unless the bands are inverted, so it needn't be nearer the real one than the gap without."], "caution": "Some of these results are doubtful; see the notes after them.", "values": {"magnetic_order": "antiferromagnetic", "kind_of_order_is_decided_in_this_method": true, "net_moment_μB_per_formula_unit": 0.0, "site_moments_μB": {"Pu": [1.89, -1.89], "O2": [0.11, -0.11]}, "with_spin_orbit": {"sizes_of_spin_moments_μB": {"Pu": 1.7}}, "without_it_on_the_same_k_points": {"sizes_of_spin_moments_μB": {"Pu": 1.89}}, "list_of_orders": [{"order": "the ground state's order (spins opposed in all of the Pu–Pu pairs at 4.31 Å and half at 7.19 Å)", "energy_meV_per_magnetic_atom": -14.4}, {"order": "spins opposed in none of the Pu–Pu pairs at 4.31 Å and all at 7.19 Å", "energy_meV_per_magnetic_atom": -0.1}, {"order": "parallel spins", "energy_meV_per_magnetic_atom": 0}, {"order": "spins opposed in half of the Pu–Pu pairs at 4.31 Å and half at 7.19 Å", "energy_meV_per_magnetic_atom": 4.1}]}, "structure": {"cell": {"a": 4.311, "c": 13.021}, "sites": [["K", "4e", 0, 0, 0.3524], ["Pu", "2a", 0, 0, 0], ["O", "4c", 0, 0.5, 0], ["O", "4e", 0, 0, 0.1445]], "relaxed_in": "r²SCAN", "starting_structure": "a calculated one from the Materials Project"}, "ground_state": {"method": "r²SCAN", "program": "dft", "energy_above_hull_meV_per_atom": 0}, "notes_on_the_results": {"notes": ["By their coarse meshes of k-points, the list's energies can be several meV off.", "Spins are opposed in all of the Pu–Pu pairs at 4.31 Å and in none at 6.10 Å. The spins form alternating (110) layers, 3.0 Å apart. The pairs that O bridges at over 140° are Pu–O–Pu at 4.31 Å (180°), all opposed.", "This is the lowest state found from nine collinear starts. The list's distances and energies, per Pu, are from rougher runs with fewer k-points, on the structure relaxed from parallel spins. With the two compared states relaxed and with the full k-points, this state lies 14.2 meV per Pu below parallel spins. The list leaves out the state without moments, which lies at +510. In the list, the states at −0.1 and 0 are metals.", "The starting structure's symmetry leaves electrons in a partly filled degenerate level, which this order's lower symmetry splits. Parallel spins weren't found with the same distortion, so the small difference between the two may hold more than a coupling of the spins.", "Spin–orbit coupling, which the search of orders leaves out, splits an f shell's levels by itself, so the real crystal may gain nothing by distorting."]}}